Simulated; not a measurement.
{"step": "Si–Si + H₂O → Si–OH + H–Si", "site": "a vacancy of O", "place": "1.1 Å into the amorphous SiO₂ from interface 1, the upper (001) face of Si₀.₅Ge₀.₅ under SiO₂", "stack": "HfO₂/SiO₂ on Si₀.₅Ge₀.₅(001)", "series": ["the step Si–Si + H₂O → Si–OH + H–Si, at the O vacancy of amorphous SiO₂ in a stack of HfO₂/SiO₂ on Si₀.₅Ge₀.₅(001), by its depth at interface 1, the upper (001) face of Si₀.₅Ge₀.₅ under SiO₂", "Si–Si + H₂O → Si–OH + H–Si, at the vacancy that O107 leaves in a stack of HfO₂/SiO₂ on Si(001), and in stacks of the same bonding, by the channel's share of Ge"], "model": "The clean cell has 289 atoms and is 10.9 × 10.9 Å in the plane. It repeats 16 Å of Si₀.₅Ge₀.₅, 6 Å of amorphous SiO₂, 10 Å of amorphous HfO₂ and 6 Å of amorphous SiO₂, with no vacuum. The cell is a periodic stack of 16 Å of Si₀.₅Ge₀.₅(001), at Si's r²SCAN lattice in the plane, and 10 Å of amorphous HfO₂, of about 9.5 g/cm³, with 6 Å of amorphous SiO₂ between them on each side. The alloy is ordered, and its outermost plane on each face is all Si. The channel's two faces have 24 Si–O and 4 Si–H bonds, and 2 Si–Si between their own atoms. The film has just enough oxygen to close every shell. The learned potentials NEP89 and PET-MAD melted the film and cooled it over about 160 ps, with restraints that kept the faces' chosen bonds, the layers and a small dipole, and kept it from crystallising. It was chosen from several such quenches for a clean gap and a weak field in the channel, in r²SCAN, as HfO₂/SiO₂ on Si(001), whose elements were then changed. r²SCAN made and undid 12 defects in it, to let it settle, and relaxed its atoms and its period. A real interface has many local structures, and this is only one model.", "method": "Plane-wave PAW DFT in our DFT code, with waves that fade out about a cutoff of 510 eV and end at 561, the one k-point (¼, ¼, ¼) and 0.01 eV of Gaussian smearing. A model of springs sketched routes for this step, with its possible partners and the sides from which they meet. A learned potential followed those, and proposed 4 routes. The meta-GGA r²SCAN took a single point at each one's top, and relaxed the ends of each, with all atoms free in a fixed lattice. It ran a climbing-image nudged elastic band of five inner images on 3 of them, and the one with about the lowest top is given, with a preference for the named bonds and for low ends. The screened hybrid HSE06 then relaxed that route's ends and band again. The values in the double range-separated hybrid HISS are single points on HSE06's structures. The values in r²SCAN+rVV10 and the GGA RPBE are single points on r²SCAN's structures. The periodic images of each stage's fitted dipole are removed by this study's own model of layered dielectrics. Every functional's start, top and end were solved with a search for lower electronic states. This is one step at one site of one model, and another mechanism can be lower. The energies have no vibrations, tunnelling or temperature.", "known_errors": "Against 10 measured activation energies of H₂'s reaction with dangling bonds and of the H's loss, with zero-point terms, HSE06 was 0.35 eV off on average (16% of their size). That missed our marks, but beat predicting no change between like cases. The others' mean misses were: HISS 0.36 eV (17%), r²SCAN 0.39 eV (18%). At the Si and Ge of a channel, its barriers counted from H₂ in the gas were on average 0.33 eV too low (21%), and its energies to free an H atom 0.48 eV too high (18%). Some of the measured barriers count from H₂ dissolved in the oxide, which could move that first error by 0.1 eV (6%) either way. Those are all in Si, SiGe, SiC or SiO₂, and no other material's, passivant's or step's energy was checked. In 162 cases drawn at random, a wider search from another seed found a top over 0.1 eV lower in r²SCAN for 11, by up to 1.05 eV (65% of its barrier). In 124 cases, VASP's r²SCAN barrier on the same structures differed by 0.01 eV on average (0.9%). A site alone was relaxed once from the clean stack's structure, with no search for lower forms. ", "notes": ["In HSE06 and r²SCAN an atom over 5 Å away moves by over 0.4 Å between the ends, so the energies may include a change in the stack itself.", "The two paths differ in whether Hf239–O286 and O190–Hf230 change, so some of the functionals' spread may come from that."], "conventions": "The reaction energy is the end's less the start's. Each is this route's own local minimum, with the reactants or the products side by side, and their lowest form can lie well under it. Atoms keep their numbers in the clean stack, but for added ones and the site's own H, which follow those, and z runs across the layers. Each near atom is given in one periodic image, so a bond may cross the cell's edge. An IAO charge is an atom's charge in our DFT code's intrinsic atomic orbitals.", "bonds_in_HSE06": {"broken": ["Si96–Si175", "O173–Hf208", "Hf239–O273", "O290–H292"], "formed": ["Si96–H292", "O121–Hf239", "Si175–O290", "O190–Hf230", "Hf245–O249"]}, "barrier_eV": {"HSE06": 0.46, "HISS": 0.37, "r²SCAN": 0.5, "r²SCAN+rVV10": 0.49, "RPBE": 0.93}, "reverse_barrier_eV": {"HSE06": 2.74, "HISS": 3.12, "r²SCAN": 2.7, "r²SCAN+rVV10": 2.62, "RPBE": 2.2}, "reaction_energy_eV": {"HSE06": -2.28, "HISS": -2.75, "r²SCAN": -2.2, "r²SCAN+rVV10": -2.13, "RPBE": -1.27}, "eV over the neutral site alone and H₂O in the gas": {"start": {"HSE06": -0.09, "HISS": -0.12, "r²SCAN": -0.27, "r²SCAN+rVV10": -0.46, "RPBE": 0.23}, "top": {"HSE06": 0.37, "HISS": 0.24, "r²SCAN": 0.23, "r²SCAN+rVV10": 0.03, "RPBE": 1.16}, "end": {"HSE06": -2.37, "HISS": -2.88, "r²SCAN": -2.47, "r²SCAN+rVV10": -2.6, "RPBE": -1.04}}, "agreement_of_the_functionals": {"spread_of_the_barrier": "0.56 eV, or 122% of HSE06's barrier", "all_give_the_reaction_energy_one_sign": true}, "paths": {"HSE06": {"distance_along_it_angstrom": [0.0, 1.59, 3.25, 5.09, 6.66, 7.79, 9.4], "uncorrected_energy_eV": [0.0, 0.16, 0.48, -1.84, -2.2, -2.11, -2.28], "lengths_angstrom": {"Si96–Si175": [2.61, 2.64, 3.16, 3.98, 4.14, 4.19, 4.14], "Si96–H292": [3.39, 3.01, 2.27, 1.46, 1.47, 1.47, 1.48], "O121–Hf239": [3.16, 3.04, 2.92, 2.83, 2.56, 2.55, 2.55], "O173–Hf208": [2.47, 2.49, 2.57, 2.62, 2.99, 2.96, 3.15], "Si175–O290": [3.05, 2.35, 1.87, 1.62, 1.61, 1.61, 1.61], "O190–Hf230": [3.07, 3.06, 3.07, 3.07, 2.91, 3.06, 2.64], "Hf239–O273": [2.45, 2.51, 2.64, 2.72, 3.0, 2.98, 3.06], "Hf245–O249": [3.01, 2.94, 2.73, 2.51, 2.46, 2.54, 2.4], "O290–H292": [0.96, 0.96, 0.98, 1.96, 2.28, 2.19, 2.46]}}, "r²SCAN": {"distance_along_it_angstrom": [0.0, 1.65, 3.23, 5.06, 6.85, 8.09, 9.49], "uncorrected_energy_eV": [0.0, 0.16, 0.51, -1.8, -2.12, -2.07, -2.2], "lengths_angstrom": {"Si96–Si175": [2.61, 2.65, 3.2, 3.99, 4.14, 4.16, 4.1], "Si96–H292": [3.43, 2.96, 2.23, 1.46, 1.47, 1.47, 1.48], "O121–Hf239": [3.18, 3.05, 2.95, 2.89, 2.56, 2.65, 2.46], "O173–Hf208": [2.47, 2.48, 2.53, 2.53, 2.82, 2.76, 2.98], "Si175–O290": [3.03, 2.32, 1.88, 1.62, 1.61, 1.61, 1.61], "Hf239–O273": [2.42, 2.47, 2.54, 2.59, 2.9, 2.82, 3.04], "Hf239–O286": [2.79, 2.86, 2.92, 2.94, 3.13, 3.05, 3.24], "Hf245–O249": [3.01, 2.94, 2.73, 2.52, 2.53, 2.55, 2.5], "O290–H292": [0.97, 0.96, 0.99, 1.99, 2.27, 2.22, 2.46]}}}, "hydrogen's_vibrations_in_r²SCAN": {"moving_atoms_with_all_others_held": ["H292"], "harmonic_modes_per_cm": {"start": [428, 1133, 3641], "top": [588, 1097, 3000], "end": [649, 794, 2210]}, "note": "The top's unstable mode needs atoms that are held here, so it isn't among these, and the top's zero-point term keeps a mode too many.", "zero_point_energy_to_add_eV": {"barrier": {"H": -0.032, "D": -0.023}, "reverse_barrier": {"H": 0.064, "D": 0.045}, "reaction_energy": {"H": -0.096, "D": -0.068}}}, "rates": {"about": "Estimates as (kT/h) exp(−barrier/kT), with any zero-point term above, and with no entropy or tunnelling. They are for atoms that already lie as at that end, so the supply of a reactant isn't in them. A barrier under 0.15 eV has none, nor has a path with no top between its ends, or an end that is held or that lies over a dip. The isotope ratio is from the harmonic partition functions of the modes above. An error of 0.1 eV is a factor of 18 at 125 °C, and of 6 at 400 °C.", "forward at 125 °C": {"log10_per_second": {"HSE06": 7.5, "HISS": 8.6, "r²SCAN": 7.0, "r²SCAN+rVV10": 7.1, "RPBE": 1.6}, "spread_in_decades": 7.0, "rate_over_that_with_D_for_every_moving_H": 1.4}, "forward at 400 °C": {"log10_per_second": {"HSE06": 9.9, "HISS": 10.6, "r²SCAN": 9.6, "r²SCAN+rVV10": 9.7, "RPBE": 6.4}, "spread_in_decades": 4.2, "rate_over_that_with_D_for_every_moving_H": 1.2}, "reverse at 125 °C": {"log10_per_second": {"HSE06": -22.6, "HISS": -27.4, "r²SCAN": -22.1, "r²SCAN+rVV10": -21.1, "RPBE": -15.7}, "spread_in_decades": 11.7, "rate_over_that_with_D_for_every_moving_H": 0.6}, "reverse at 400 °C": {"log10_per_second": {"HSE06": -7.8, "HISS": -10.7, "r²SCAN": -7.5, "r²SCAN+rVV10": -6.9, "RPBE": -3.8}, "spread_in_decades": 6.9, "rate_over_that_with_D_for_every_moving_H": 0.8}}, "electrons_in_HSE06": {"gap of Si₀.₅Ge₀.₅, eV": 0.74, "start": {"iao_charges": {"O290": -0.78, "H291": 0.39, "H292": 0.4, "Si175": 1.44, "Si96": 0.61}}, "top": {"iao_charges": {"O290": -0.65, "H291": 0.4, "H292": 0.39, "Si175": 1.68, "Si96": 0.28}}, "end": {"iao_charges": {"O290": -0.86, "H291": 0.4, "H292": -0.09, "Si175": 1.85, "Si96": 0.66}}}, "ends_in_HSE06": {"start": [{"atom": "O290", "bonds_angstrom": {"H292": 0.962, "H291": 0.964}, "bond_angles_degrees": [105.6]}, {"atom": "H291", "bonds_angstrom": {"O290": 0.964}}, {"atom": "H292", "bonds_angstrom": {"O290": 0.962}}, {"atom": "Si175", "bonds_angstrom": {"O205": 1.629, "O129": 1.635, "O242": 1.686, "Si96": 2.614}, "bond_angles_degrees": [100.5, 105.5, 105.9, 106.2, 113.9, 123.2]}, {"atom": "Si96", "bonds_angstrom": {"O99": 1.65, "Si88": 2.429, "Ge87": 2.557, "Si175": 2.614}, "bond_angles_degrees": [95.9, 96.1, 100.9, 105.7, 108.9, 144.6]}], "end": [{"atom": "O290", "bonds_angstrom": {"H291": 0.961, "Si175": 1.614}, "bond_angles_degrees": [121.3]}, {"atom": "H291", "bonds_angstrom": {"O290": 0.961}}, {"atom": "H292", "bonds_angstrom": {"Si96": 1.478}}, {"atom": "Si175", "bonds_angstrom": {"O205": 1.607, "O242": 1.61, "O129": 1.612, "O290": 1.614}, "bond_angles_degrees": [102.9, 106.0, 106.9, 109.3, 114.5, 117.5]}, {"atom": "Si96", "bonds_angstrom": {"H292": 1.478, "O99": 1.671, "Si88": 2.331, "Ge87": 2.348}, "bond_angles_degrees": [107.2, 107.5, 108.6, 109.3, 109.5, 114.5]}]}, "near_atoms_in_HSE06_angstrom": {"start": {"H292": [-0.37, 1.57, -0.06], "O290": [-0.45, 0.67, 0.26], "H291": [-1.13, 0.69, 0.95], "Si96": [-0.05, -1.52, -1.43], "Si175": [1.22, -1.82, 0.83], "O100": [2.73, 1.0, -0.62], "O205": [2.66, -1.07, 0.88], "O99": [-1.32, -2.55, -1.21], "O242": [0.51, -1.55, 2.34], "O201": [-1.84, 0.84, 2.79], "Ge87": [-1.32, 0.14, -2.9], "H104": [-3.17, 1.63, -0.57], "O289": [-1.05, 3.16, 1.83], "O129": [1.56, -3.42, 0.77], "Si275": [3.67, 0.07, 0.34], "Si138": [-0.97, 2.2, 3.11], "O105": [-0.26, 3.75, -0.63], "O262": [0.62, 1.9, 3.29], "Si89": [3.01, 1.79, -2.02], "Si93": [-3.34, 1.11, -1.96], "Si88": [1.28, -2.48, -3.22], "Si251": [-0.59, 4.34, 0.85], "Si269": [0.73, -1.3, 3.94], "Si95": [-2.55, -3.49, -1.76], "H102": [3.26, -3.51, -1.02], "Hf140": [-2.47, -0.48, 4.13], "O169": [-2.54, -3.74, 2.15], "Si94": [0.28, 4.54, -1.98], "O252": [-0.6, -0.72, 4.79], "O106": [-3.38, -3.86, -0.4], "Si91": [2.5, -4.13, -2.12], "Si217": [2.06, -4.8, 1.46], "Ge79": [-2.72, -1.12, -4.53], "Si160": [-3.16, -4.66, 0.97], "O221": [2.28, -4.55, 3.03], "O249": [0.84, -2.7, 4.82], "Si80": [-0.11, -3.82, -4.6], "O121": [2.52, 1.87, 5.17], "O190": [-0.64, -4.76, 3.92], "O173": [-4.31, -1.05, 4.7], "Hf230": [-0.87, -2.63, 6.13], "Hf208": [-4.03, -0.08, 6.96], "Hf239": [5.55, 2.64, 5.62], "Hf245": [1.97, -3.25, 7.56], "O273": [-4.76, 1.94, 7.89]}, "top, those over 0.1 Å from the start": {"H292": [0.0, 0.0, 0.0], "O290": [0.26, -0.1, 0.94], "H291": [-0.48, 0.11, 1.58], "Si96": [-0.09, -1.47, -1.73], "Si175": [1.28, -1.64, 1.11], "O205": [2.75, -0.98, 1.02], "O99": [-1.34, -2.52, -1.41], "O242": [0.68, -1.69, 2.66], "O201": [-1.59, 0.71, 2.79], "Ge87": [-1.4, 0.16, -3.1], "O289": [-0.83, 3.04, 1.78], "O129": [1.49, -3.24, 0.81], "Si138": [-0.84, 2.16, 3.11], "O105": [-0.35, 3.88, -0.68], "O262": [0.72, 1.87, 3.42], "Si88": [1.21, -2.48, -3.43], "Si269": [0.81, -1.33, 4.22], "H102": [3.13, -3.39, -1.11], "Si94": [0.22, 4.6, -2.03], "O252": [-0.57, -0.78, 4.97], "O106": [-3.23, -3.93, -0.43], "Si91": [2.41, -4.06, -2.22], "Si217": [1.99, -4.67, 1.44], "Ge79": [-2.82, -1.14, -4.63], "O249": [0.96, -2.72, 5.09], "Si80": [-0.17, -3.84, -4.75], "O121": [2.76, 1.93, 5.17], "Hf230": [-0.87, -2.68, 6.23], "O273": [-4.7, 1.89, 7.98]}, "end, those over 0.1 Å from the start": {"H292": [0.44, -0.49, -1.16], "O290": [-0.01, -1.5, 1.03], "H291": [-0.46, -1.94, 0.3], "Si96": [-0.31, -1.19, -2.22], "Si175": [1.5, -1.89, 1.43], "O100": [2.71, 1.09, -0.69], "O205": [2.69, -1.03, 0.77], "O99": [-1.33, -2.28, -1.47], "O242": [1.54, -1.6, 3.01], "O201": [-1.59, 0.7, 2.84], "Ge87": [-1.63, 0.36, -3.4], "H104": [-3.08, 1.67, -0.75], "O289": [-0.72, 2.98, 1.8], "O129": [1.79, -3.42, 1.02], "Si275": [3.65, 0.13, 0.24], "Si138": [-0.72, 2.04, 3.12], "O105": [-0.28, 3.86, -0.69], "O262": [0.87, 1.76, 3.41], "Si89": [2.94, 1.89, -2.09], "Si93": [-3.46, 1.24, -2.13], "Si88": [1.17, -2.4, -3.54], "Si251": [-0.47, 4.25, 0.86], "Si269": [1.03, -1.37, 4.49], "Si95": [-2.5, -3.38, -1.84], "H102": [3.02, -3.27, -1.1], "Hf140": [-2.44, -0.62, 4.05], "O169": [-2.42, -3.75, 2.22], "Si94": [0.2, 4.64, -2.04], "O252": [-0.57, -1.17, 4.73], "O106": [-3.03, -3.86, -0.38], "Si91": [2.33, -3.94, -2.22], "Si217": [2.19, -4.89, 1.57], "Ge79": [-2.95, -1.1, -4.78], "Si160": [-2.99, -4.67, 1.01], "O221": [2.32, -4.76, 3.16], "O249": [1.2, -2.78, 5.33], "Si80": [-0.21, -3.79, -4.82], "O121": [3.06, 1.89, 5.07], "O190": [-0.61, -4.53, 4.19], "O173": [-4.36, -1.06, 4.19], "Hf230": [-0.87, -2.8, 6.17], "Hf208": [-3.89, -0.08, 7.14], "Hf239": [5.47, 2.67, 5.4], "O273": [-4.57, 1.72, 8.18]}}, "other_routes_in_r²SCAN": ["Its top lies 0.11 eV over the given one's.", "Its top lies 0.11 eV over the given one's."], "run_times": ["r²SCAN relaxation in our DFT code (289 atoms): 192 s on 16 vCPUs (AMD EPYC).", "r²SCAN single point with a search for lower states in our DFT code, 5 runs (288 to 291 atoms): 237 to 814 s each on 32 vCPUs (AMD EPYC, Intel Xeon).", "sketches of the reaction's routes from a model of springs: 4 s on 2 vCPUs (AMD EPYC).", "searches for saddles and their ends with a learned potential, and not DFT (291 atoms): 95 s on one shared H100.", "r²SCAN single point in our DFT code, 4 runs (291 atoms): 102 to 169 s each on 16 vCPUs (AMD EPYC).", "r²SCAN relaxation of a reaction's end in our DFT code, 9 runs (288 to 291 atoms): 249 to 1,613 s each on 16 vCPUs (AMD EPYC, Intel Xeon, Intel Xeon 6975P-C).", "r²SCAN elastic band in our DFT code, 3 runs (291 atoms): 1,359 to 2,032 s each on 32 vCPUs (AMD EPYC, Intel Xeon).", "HSE06 relaxation in our DFT code (289 atoms): 46 s on one H200.", "HSE06 single point with a search for lower states in our DFT code (289 atoms): 80 s on one H200.", "HSE06 relaxation of a reaction's end in our DFT code, 2 runs (291 atoms): 555 to 1,459 s each on 32 vCPUs (AMD EPYC, Intel Xeon).", "HSE06 elastic band in our DFT code (291 atoms): 252 s on one H100.", "HSE06 single point with a search for lower states in our DFT code, 4 runs (288 to 291 atoms): 82 to 85 s each on one H100.", "HSE06 relaxation of a reaction's end in our DFT code (288 atoms): 24 s on one H100.", "HISS single point with a search for lower states in our DFT code, 4 runs (288 to 291 atoms): 101 to 102 s each on one H100.", "HISS single point with a search for lower states in our DFT code (289 atoms): 98 s on one H200.", "RPBE single point with a search for lower states in our DFT code, 5 runs (288 to 291 atoms): 122 to 360 s each on 32 vCPUs (AMD EPYC, Intel Xeon).", "r²SCAN+rVV10 single point with a search for lower states in our DFT code, 5 runs (288 to 291 atoms): 160 to 534 s each on 32 vCPUs (AMD EPYC, Intel Xeon).", "r²SCAN displacements of hydrogen in our DFT code, 3 runs (291 atoms): 428 to 783 s each on 16 vCPUs (AMD EPYC, Intel Xeon)."]}